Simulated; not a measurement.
{"formula": "Tl3ThBr7", "space_group": "Cm", "property": "core-level binding energy in X-ray photoemission", "of": {"line": "Tl 4f7/2"}, "method": {"name": "HSE06 without the valence electrons' spin–orbit coupling, with a core electron taken out of one atom in a supercell of 44 atoms, and the valence electrons relaxed (ΔSCF)", "program": "dft", "known_error": "In our tests without moments, this calculation in HSE06 put 15 measured lines of elements past Ti too low by 0.4 to 2.8 eV, so only differences between one element's crystals should be set against measurements."}, "notes": ["The hole leaves the supercell charged. The DFT code adds 0.43 eV for its periodic images, with the electrons' permittivity of 4.0 to 4.2 that it gives in r²SCAN.", "Counted from the valence band's top, an energy tells as much of that top as of the atom's charge, and a spectrum that is counted from the Fermi level would lie higher.", "The sites of Tl are numbered as the structure lists them, and a value without a site is the mean over its atoms.", "The energies are the calculation's own, with no measured line to set their scale. In the supercell, the DFT code's search for a lower state of the electrons was off. Satellites, vibrations and surfaces are left out.", "The remaining notes are on the crystal's structure and ground state.", "Without spin–orbit coupling, the gap in r²SCAN+rVV10 of a halide of Tl or Pb is typically about 10% too narrow.", "With spin–orbit coupling a gap in r²SCAN+rVV10 is usually too narrow, so it needn't be nearer the real one than the gap without."], "caution": "The crystal's structure or ground state is in some doubt; see the notes after the results.", "values": {"binding_energy_from_the_valence_band_top_eV": 115.73, "binding_energy_from_the_valence_band_top_by_site_eV": {"Tl1": 115.62, "Tl2": 115.79}, "counted_from": "the valence band's top"}, "structure": {"cell": {"a": 11.266, "b": 9.731, "c": 8.947, "beta": 126.73}, "sites": [["Tl", "2a", 0, 0, 0], ["Tl", "4b", -0.008, 0.2962, 0.3848], ["Th", "2a", 0.4311, 0, 0.828], ["Br", "2a", 0.1172, 0, 0.471], ["Br", "2a", 0.2725, 0, -0.0172], ["Br", "2a", 0.6454, 0, 0.754], ["Br", "4b", 0.1308, 0.3172, 0.1431], ["Br", "4b", 0.3751, 0.2724, 0.6589]], "relaxed_in": "r²SCAN+rVV10", "starting_structure": "a calculated one from the Alexandria database"}, "ground_state": {"method": "r²SCAN+rVV10", "program": "dft", "energy_above_hull_meV_per_atom": 48, "magnetic_order": "none"}, "notes_on_the_results": {"notes": ["The same calculation in plain r²SCAN gives a mean of 117.18 eV. Part of that difference is the core's own, and alike in all of the element's crystals.", "The energies include +0.06 eV, by which a finer search of the k-points moves their zero in the ground state's own functional.", "The remaining notes are on the crystal's structure and ground state.", "The crystal's relaxation moved far from the starting structure."]}, "run_times": {"this_property": ["HSE06 single point (11 atoms, 16 k-points): 44 s on 16 vCPUs (Intel Xeon).", "r²SCAN DFPT permittivity and Born charges with their ground state (11 atoms, 24 k-points, further k-points of its own for the field's response): 45 s on 16 vCPUs (Intel Xeon).", "pydefect, image-charge correction: 2 s on 4 vCPUs (AMD EPYC).", "HSE06 ΔSCF core-level binding energy from a ground state and a spin-polarised core-hole run, 2 runs (44 atoms, 4 k-points): 18 to 32 min each on 32 vCPUs (Intel Xeon).", "r²SCAN+rVV10 single point (11 atoms, 16 k-points): 16 s on 4 vCPUs (Intel Xeon).", "r²SCAN single point (11 atoms, 16 k-points): 8 s on 4 vCPUs (Intel Xeon).", "r²SCAN ΔSCF core-level binding energy from a ground state and a spin-polarised core-hole run, 2 runs (44 atoms, 4 k-points): 68 s to 1.7 min each on 16 vCPUs (Intel Xeon).", "Together these used 27 vCPU-hours."]}}